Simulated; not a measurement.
{"formula": "AgMg2SnSe4", "space_group": "I-42m", "property": "Bader charges", "method": {"name": "r²SCAN+rVV10, with Bader's analysis of the density", "program": "our DFT code", "known_error": "In our tests on over 100 crystals, our DFT code's and VASP's mean charges of an element differed by 0.01 e in the median, and by about 0.3 e at most, in perchlorates, where our DFT code's match a calculation with all the electrons."}, "notes": ["A Bader charge is not an oxidation state: in a salt it's usually smaller, and in an alloy it also counts how the atoms share the space.", "Our own script averages the atoms' charges, and gives any maximum of the density on a bond between two like atoms of a non-metal or metalloid to those atoms.", "Electrons between the atoms, as in an electride, count as an atom's unless the density has a maximum there.", "The values leave out spin–orbit coupling."], "caution": "The crystal's structure or ground state is in some doubt; see the notes after the results.", "structure": {"cell": {"a": 6.078, "c": 12.046}, "sites": [["Ag", "2a", 0, 0, 0], ["Mg", "4d", 0, 0.5, 0.25], ["Sn", "2b", 0, 0, 0.5], ["Se", "8i", 0.2448, 0.2448, 0.1322]], "relaxed_in": "r²SCAN+rVV10", "starting_structure": "a calculated one from the Alexandria database"}, "values": {"mean_charges_e": {"Ag": 0.31, "Mg": 1.65, "Sn": 1.06, "Se": -1.17}, "mean_basin_volumes_Å3": {"Ag": 24.2, "Mg": 6.9, "Sn": 25.8, "Se": 39.6}}, "ground_state": {"method": "r²SCAN+rVV10", "program": "our DFT code", "energy_above_hull_meV_per_atom": 132, "magnetic_order": "ferromagnetic", "kind_of_order_is_decided_in_this_method": false}, "notes_on_the_results": {"notes": ["The remaining notes are on the crystal's structure and ground state.", "The magnetic order is undecided, since the lowest states are too close to rank with confidence. DFT often gives a metal weak moments that the real one lacks, so this one's may not be real."]}, "run_times": {"this_property": ["Our DFT code, r²SCAN+rVV10 single point with Bader charges (8 atoms, 392 k-points, spin-polarised): 34 s on 16 vCPUs (AMD EPYC)."]}}